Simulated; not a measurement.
{"formula": "Mg3As2", "space_group": "P-3m1", "property": "electric field gradients and quadrupole couplings", "method": {"name": "r²SCAN", "program": "dft", "known_error": "In our tests on 74 crystals, 83 quadrupole couplings of various elements lay typically 10% from the measured ones, and within 25% four times in five, though small ones can be far off."}, "notes": ["The gradients are for atoms at rest. Vzz is the tensor's principal value of largest size. A coupling is the size of eQVzz/h, for the isotope's tabulated quadrupole moment Q (Stone, IAEA, INDC(NDS)-0833, 2021). A site's number counts its element's sites in the structure's order.", "The remaining notes are on the crystal's structure and ground state.", "A real form can lie above another if it is made at high pressure or temperature. DFT can also misrank two forms, as r²SCAN puts rutile above anatase, and hcp Co above bcc.", "The gap in r²SCAN is typically 20 to 30% too narrow, by our tests."], "caution": "The crystal's structure or ground state is in some doubt; see the notes after the results.", "structure": {"cell": {"a": 4.261, "c": 6.734}, "sites": [["Mg", "1a", 0, 0, 0], ["Mg", "2d", "1/3", "2/3", 0.3579], ["As", "2d", "1/3", "2/3", 0.7669]], "relaxed_in": "r²SCAN", "starting_structure": "a calculated one from the Materials Project"}, "values": {"sites": {"Mg1": {"Vzz_1e21_V_per_m2": 0.07, "asymmetry": 0.0, "isotope": "25Mg", "quadrupole_coupling_size_MHz": 0.336, "highest_NQR_line_MHz": 0.101}, "Mg2": {"Vzz_1e21_V_per_m2": 0.38, "asymmetry": 0.0, "isotope": "25Mg", "quadrupole_coupling_size_MHz": 1.82, "highest_NQR_line_MHz": 0.546}, "As": {"Vzz_1e21_V_per_m2": 1.42, "asymmetry": 0.0, "Vzz_axis": "along c (towards a neighbouring Mg)", "isotope": "75As", "quadrupole_coupling_size_MHz": 10.6, "highest_NQR_line_MHz": 5.32}}}, "ground_state": {"method": "r²SCAN", "program": "dft", "energy_above_hull_meV_per_atom": 31, "magnetic_order": "none"}, "notes_on_the_results": {"notes": ["By Löwdin's projections, As's p orbital along the axis of Vzz holds 1.67 electrons, and the two across it 1.69 each on average. These counts move charge from anions to cations, so they compare only between sites with like neighbours, and to about 0.03 electron. In our tests an imbalance of under 0.2 electron followed the gradient poorly.", "The remaining notes are on the crystal's structure and ground state.", "The crystal lies 31 meV per atom above another structure of this formula, a measured one (COD 1011347) in space group Ia-3."]}, "run_times": {"this_property": ["r²SCAN single point with electric field gradients (5 atoms, 450 k-points): 7 s on 4 vCPUs (AMD EPYC).", "r²SCAN single point (5 atoms, 450 k-points): 6 s on 4 vCPUs (AMD EPYC).", "Together these used 52 vCPU-seconds."]}}